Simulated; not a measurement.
{"formula": "CrP2S6", "space_group": "R3", "property": "one free layer's structure and bands, and the energy to peel it off the crystal", "method": {"name": "r²SCAN+rVV10", "program": "dft", "known_error": "Layers with moments or a Hubbard U are all but untested against measurement, and in our tests of r²SCAN+rVV10 on others its exfoliation energies lay within the wide scatter of measurements for three crystals and 35% under the one measurement for a fourth, and of gapless layers only graphene has been compared, whose work function it put 0.3 eV too low."}, "notes": ["The layer's values leave out spin–orbit coupling.", "The free layer keeps the order of spins that it has within the crystal, and no other was tried.", "r²SCAN can give a metal moments that the real one lacks, so the layer's may be false, and so may the bands that it has with them.", "The shortest contact between the crystal's layers is S–S.", "The layer was relaxed with about 14 Å of vacuum between its images, keeping its symmetry, and wasn't tested for distortions or unstable vibrations. Its cell is converged to about 0.3% by its stress, with any steps made between relaxations in fixed cells.", "The space group and the ground state are the bulk crystal's, as are the sizes of the errors in the later notes, though their warnings about the method hold for the layer too.", "The remaining notes are on the crystal's structure and ground state.", "Without a U, r²SCAN+rVV10 can turn an insulating sulfide or selenide with moments into a metal, as r²SCAN did GaV₄S₈ in our tests, though most such metals had no gap in HSE06 either.", "r²SCAN+rVV10 can give a metal moments that are too large, or that the real one lacks, and can choose the wrong order."], "caution": "Some of these results are doubtful; see the notes after them.", "values": {"exfoliation_energy_meV_per_Å2": 17.3, "exfoliation_energy_meV_per_atom": 57, "exfoliation_energy_from_a_better_stacking_meV_per_Å2": 17.9, "layer_band_gap_eV": 0.0, "layer_gap_of_one_spin_eV": 2.33, "layer_work_function_eV": 6.54, "layer_magnetic_order": "ferromagnetic", "layer_net_moment_μB_per_formula_unit": 2.0, "layer_thickness_between_outermost_nuclei_Å": 3.2, "layer_strain_when_freed_percent": 0.0, "layer_spacing_in_the_crystal_Å": 6.3, "shortest_contact_between_layers_Å": 3.65}, "structure": {"free_layer": {"layer_group_in_its_standard_setting": "p312", "cell": {"a": 5.848, "b": 5.848, "gamma": 120.0}, "columns": ["element", "x", "y", "height_Å", "moment_within_its_sphere_μB"], "atoms": [["Cr", 0.3333, 0.6667, 0.0, 2.58], ["P", 0.0, 0.0, -1.077, 0.01], ["P", 0.0, 0.0, 1.077, 0.01], ["S", 0.0319, 0.3504, -1.6, -0.09], ["S", 0.3184, 0.968, -1.6, -0.09], ["S", 0.6496, 0.6816, -1.6, -0.09], ["S", 0.0319, 0.6816, 1.6, -0.09], ["S", 0.3184, 0.3504, 1.6, -0.09], ["S", 0.6496, 0.968, 1.6, -0.09]], "relaxed_in": "r²SCAN+rVV10"}, "bulk_crystal": {"cell": {"a": 5.848, "c": 18.893}, "sites": [["Cr", "3a", 0, 0, 0], ["P", "3a", 0, 0, 0.2754], ["P", "3a", 0, 0, 0.3909], ["S", "9b", 0.0146, 0.3576, 0.7499], ["S", "9b", 0.0154, 0.6569, 0.5834]], "relaxed_in": "r²SCAN+rVV10", "starting_structure": "a calculated one from the Alexandria database"}}, "ground_state": {"method": "r²SCAN+rVV10", "program": "dft", "energy_above_hull_meV_per_atom": 79, "magnetic_order": "ferromagnetic"}, "notes_on_the_results": {"notes": ["By an estimate from runs of rigid layers, the crystal would gain 0.6 meV/Å² by sliding its layers to another stacking.", "The layer's bands touch or nearly do, so in this method any gap is under 0.05 eV.", "Those are one spin's bands, and the other spin has a gap."]}, "run_times": {"this_property": ["r²SCAN+rVV10 single point, 7 runs (9 atoms, spin-polarised): from 9 s (100 k-points, cell with vacuum) to 74 s (1,100 k-points) on 16 vCPUs (AMD EPYC), summing to 6.0 min.", "r²SCAN+rVV10 relaxation in a fixed cell, 2 runs (9 atoms, 100 k-points, spin-polarised, cell with vacuum, 5 steps): 13 to 14 s each on 16 vCPUs (AMD EPYC).", "r²SCAN+rVV10 single point with band energies, 3 runs (9 atoms, 100 k-points, spin-polarised, cell with vacuum): from 24 s (bands at 55 k-points) to 28 s (bands at 168 k-points) on 16 vCPUs (AMD EPYC), summing to 80 s.", "Together these used 2.1 vCPU-hours."]}}